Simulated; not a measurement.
{"formula": "Mg2SiO4", "space_group": "Fd-3m", "property": "point defect", "of": {"defect": "interstitial Mg"}, "method": {"name": "HSE06 supercell at one k-point, with the atoms held where r²SCAN left them after a search in PBEsol, and corrected for its size", "program": "VASP 6.6.1, with our DFT code for the band gap and the permittivities, and pydefect 0.10.1 for the correction", "known_error": "This sort of defect wasn't checked systematically, but donors' levels deeper than 0.1 eV were 0.3 eV from measured ones on average, and anion vacancies' 0.5 eV."}, "notes": ["Charges from +2 to 0 were calculated, in a supercell of 84 atoms whose images lie 9.9 Å apart. There, at one mean-value k-point, away from Γ, VASP relaxed eight defect structures with PBEsol, and then, with r²SCAN, the best at each charge that the defect held. A relaxation stops, often at its first step in the second functional, once it is predicted to gain under 4 meV more in the first or 8 meV in the second, and that gain is counted. One that runs out of steps may have up to 50 meV left. The size correction (after Kumagai and Oba) uses a static permittivity of 7.5.", "Only its likeliest places were calculated, so a lower one may have been missed. Only the nearest neighbours are listed, so longer bonds may be left out.", "The remaining notes are on the crystal's structure and ground state.", "A real form can lie above another if it is made at high pressure or temperature. DFT can also misrank two forms, as r²SCAN puts rutile above anatase, and hcp Co above bcc.", "The gap in r²SCAN is typically 20 to 30% too narrow, by our tests."], "caution": "Some of these results are doubtful; see the notes after them.", "values": {"host_band_gap_eV": 6.98, "stable_charges": [2, 1, 0], "further_charges_may_be_stable": true, "transition_levels": [{"charges": "+2/+1", "above_valence_band_eV": 5.15, "below_conduction_band_eV": 1.83}, {"charges": "+1/0", "above_valence_band_eV": null, "below_conduction_band_eV": null}]}, "structure": {"origin_choice": 2, "cell": {"a": 8.061}, "sites": [["Mg", "16c", 0, 0, 0], ["Si", "8b", 0.375, 0.375, 0.375], ["O", "32e", 0.2558, 0.2558, 0.2558]], "relaxed_in": "r²SCAN", "starting_structure": "a calculated one from the Materials Project"}, "ground_state": {"method": "r²SCAN", "program": "our DFT code", "energy_above_hull_meV_per_atom": 55, "magnetic_order": "none"}, "notes_on_the_results": {"notes": ["VASP then ran HSE06 on three of the defect's structures and on the perfect cell, with the atoms held. Those are the states that were stable in r²SCAN or might become so, and the hybrid hasn't tested any other charge. The valence-band top is the perfect cell's highest level, moved by r²SCAN's step from its k-point to the true top, and the gap of 7.0 eV is HSE06's by our DFT code.", "As the Fermi level rises through the gap, the defect's charge goes from +2 to +1, then 0. (+2/+1) lies 5.15 eV above the valence-band top and 1.83 eV below the conduction-band bottom. (+1/0) isn't settled: at a charge of 0, a further electron may well be held like the one before it, but this method can't show by how much. It isn't known whether the defect can turn negative.", "Counting from the valence-band top, the study from r²SCAN's energies, in the same gap, has (+2/+1) at 5.02 eV; (+1/0) not settled.", "At a charge of +2, it has 5 O at 1.80 to 2.11 Å, and one Si atom has moved 1.4 Å away from it. At a charge of +1, with one unpaired electron and 38% of the atoms' spin on one Si, it has 5 O at 1.80 to 2.05 Å, and one Si atom has moved 1.2 Å away from it.", "These further numbers aren't settled. By HSE06's own states, at +2, +1 and 0, (+1/0) lies 0.33 eV inside the conduction band.", "HSE06 often makes so wide a gap too narrow, by a few tenths of an eV or, in the widest, by over 2 eV, so levels may lie further from one edge or both than is given, and one just inside the true gap may be missed.", "The remaining notes are on the crystal's structure and ground state.", "The crystal lies 55 meV per atom above another structure of this formula, a measured one (COD 9014297) in space group Pnma."]}, "run_times": {"this_property": ["Our DFT code, r²SCAN single point (14 atoms, 4×4×4 k-mesh): 2 s on 4 vCPUs (AMD EPYC 9R45).", "Our DFT code, HSE06 single point with band energies (14 atoms, 4×4×4 k-mesh, bands at 1 k-point): 18 s on 16 vCPUs (AMD EPYC).", "Our DFT code, r²SCAN single point with band energies (14 atoms, 5×5×5 k-mesh, bands at 4 k-points): 6 s on 4 vCPUs (AMD EPYC).", "Our DFT code, r²SCAN DFPT Γ-point phonons, permittivity and Born charges with their ground state (14 atoms, 4×4×4 k-mesh, further k-points of its own for the field's response): 22 s on 4 vCPUs (AMD EPYC 9R45).", "pydefect, finite-size charge corrections, 10 runs: 2 to 3 s each on 4 vCPUs (AMD EPYC), summing to 22 s.", "Its runs, timed or not, include those on the perfect crystal, and the semilocal search for the defect's structures."]}}